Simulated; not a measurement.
{"formula": "Ag2ZrTe3", "space_group": "C2/m", "property": "surface energy and band edges", "of": {"face": "(1 0 0)", "termination": "Ag, with Te at 0.80 Å beneath it as cut"}, "method": {"name": "r²SCAN+rVV10 on a slab, with HSE06 for the band edges that are marked so", "program": "dft", "known_error": "In our tests on ten faces, ionisation energies were on average 0.4 eV off in HSE06 and 0.8 in r²SCAN, and up to 1.1 and 1.7 too low (MgO), and seven faces' affinities 0.3 and 0.4 eV off on average, and up to 0.9 and 1.2; the surface energy is untested."}, "notes": ["The cut breaks 6.3 Ag–Te (2.87 Å) bonds per nm², besides 3.1 Ag–Ag (2.85 Å) contacts, for the two new faces together.", "The slab is bare and stoichiometric. A learned potential (PET-OMat) chose its cut and starting positions, from which r²SCAN+rVV10 relaxed it, with its middle held. A reconstruction may have been missed.", "The values leave out spin–orbit coupling.", "The remaining notes are on the crystal's structure and ground state.", "r²SCAN+rVV10 puts Cu's and Ag's filled d levels too high, so such a compound's gap is typically 0.6 to 1.1 eV too narrow, and can close."], "values": {"surface_energy_J_per_m2": 0.4, "ionisation_energy_eV": 4.7, "electron_affinity_eV": 4.14, "ionisation_energy_hse06_eV": 4.86, "electron_affinity_hse06_eV": 3.97, "gap_at_face_eV": 0.56, "tensile_surface_stress_averaged_over_directions_N_per_m": -0.3, "outer_atoms_move_out_from_slab_middle_A": {"Ag": -0.3}}, "structure": {"cell": {"a": 21.019, "b": 4.216, "c": 7.533, "beta": 92.97}, "sites": [["Ag", "4i", 0.04, 0, 0.1584], ["Ag", "4i", 0.2921, 0, 0.5506], ["Zr", "4i", 0.3536, 0, 0.9367], ["Te", "4i", 0.0962, 0, 0.8311], ["Te", "4i", 0.2429, 0, 0.1981], ["Te", "4i", 0.4217, 0, 0.6268]], "relaxed_in": "r²SCAN+rVV10", "starting_structure": "a calculated one, made by putting other elements into a structure from the Materials Project or the Crystallography Open Database and relaxing it with the learned potential PET-OMat", "slab": {"atoms": 36, "thickness_A": 31.5, "surface_cell": {"a": 4.22, "b": 7.53, "gamma": 90.0}}}, "ground_state": {"method": "r²SCAN+rVV10", "program": "dft", "energy_above_hull_meV_per_atom": 7, "magnetic_order": "none"}, "run_times": {"this_property": ["The learned potential PET-OMat, first guess at the structure, which DFT may not use (12 atoms): 12 s on 4 vCPUs (AMD EPYC).", "The learned potential PET-OMat, screening and relaxations of candidate slabs, 3 runs (at most 128 atoms): from 37 s (1 face) to 3.3 min (15 faces) on 16 vCPUs (Intel Xeon), summing to 4.9 min.", "r²SCAN+rVV10 relaxation in a fixed cell, 6 runs (cell with vacuum): from 21 s (24 atoms, 12 k-points, 4 steps) to 1.8 min (60 atoms, 12 k-points, 5 steps) on 16 vCPUs (AMD EPYC), summing to 4.6 min.", "r²SCAN+rVV10 single point, 11 runs: from 11 s (12 atoms, 126 k-points) to 64 s (60 atoms, 14 k-points, cell with vacuum) on 16 vCPUs, summing to 5.0 min.", "r²SCAN+rVV10 single point (24 atoms, 8 k-points, cell with vacuum): 42 s on 4 vCPUs (Intel Xeon).", "r²SCAN+rVV10 single point with band energies, 3 runs (cell with vacuum): from 60 s (36 atoms, 28 k-points, bands at 26 k-points) to 1.9 min (60 atoms, 14 k-points, bands at 14 k-points) on 16 vCPUs (AMD EPYC), summing to 4.0 min.", "r²SCAN+rVV10 single point with band energies, 2 runs (12 atoms, 64 k-points, bands at 1 k-point): 16 s each on 4 vCPUs (AMD EPYC).", "HSE06 single point with band energies (12 atoms, 64 k-points, bands at 5 k-points): 60 s on 16 vCPUs (AMD EPYC).", "HSE06 single point (12 atoms, 64 k-points): 5.2 min on 16 vCPUs (AMD EPYC).", "HSE06 single point with band energies (12 atoms, 64 k-points, bands at 1 k-point): 74 s on 16 vCPUs (AMD EPYC).", "HSE06 single point, 3 runs (cell with vacuum): from 75 s (24 atoms, 12 k-points) to 1.9 min (36 atoms, 4 k-points) on 16 vCPUs (AMD EPYC), summing to 4.7 min.", "Together these used 8.3 vCPU-hours.", "These runs were for 3 cuts of its faces together."]}}